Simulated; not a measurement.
{"material": "amorphous Sr₀.₆La₀.₄O₁.₂ on InGaAs₂", "family": "amorphous insulators on silicon, germanium and other cubic channels", "design": {"channel": "InGaAs2", "host": "Sr", "guest": "La", "share": 0.4, "nitrogen": 0}, "what": "one cell of amorphous Sr₀.₆La₀.₄O₁.₂", "formula": "La18Sr27O54", "method": "Quenched from the melt with the learned potential PET-MAD, which also gave the vibrations, and relaxed with its cell in r²SCAN (our DFT code). The gap with vibrations is from one snapshot, so its difference from the gap at rest is noisy. A gap is at Γ. It passes over one filled level for every 20 anions, and up to as many empty ones that are spread over fewer than ten atoms. The optical permittivity is from r²SCAN in VASP.", "check_against_measurements": {"summary": "This method failed its check, against internal photoemission from one group on 12 channels and photoemission from seven groups on silicon. Between channels, a change in the insulator's conduction edge over the channel's valence edge was 0.68 eV off (root mean square), where 0.5 was allowed and predicting no change gives 0.70. A change of insulator was 0.69 eV off for electrons, against 0.64, and 0.87 for holes, against 0.92. Without silica, both were about twice as far off as predicting no change. Against internal photoemission, the conduction edges of insulators other than silica lay 0.5 eV too low on silicon, on average, and 0.5 eV too high on germanium. Barriers for holes were 0.7 eV too high on average, and Al₂O₃'s and HfO₂'s on silicon 0.9 to 2.3 eV too high. Nine of the alloy channels weren't compared, SiGe among them. The channel's gap, which the barrier for electrons subtracts, is unchecked, as are the density, the permittivity and the bonds.", "properties": {}}, "caveats": ["By our own rule, a cell is partly crystallised if its cations' strongest Bragg peak is over half a perfect crystal's. Glassy ones have 0.15 to 0.4 of it, and some lie between.", "The hybrid's gaps of these glasses can miss those of real films by about 2 eV either way. Silica's is 9.9 eV against a measured 8.9 (Afanas'ev and Stesmans, 2000)."], "quench_ps": 13.8, "partly_crystallised": false, "density_g_cm3": 4.713, "optical_permittivity_zz": 3.438, "gap_ev": {"r2scan": 2.689, "hse06": 3.606, "dielectric_dependent_pbe0": 4.667, "dielectric_dependent_pbe0_with_vibrations": 4.267}, "cations": {"La": {"anions_around": 5.444, "median_bond_angstrom": 2.407}, "Sr": {"anions_around": 4.926, "median_bond_angstrom": 2.503}}, "largest_force_left_ev_angstrom": 0.046, "structure_from_learned_potential": {"lattice_angstrom": [[12.614, 0.0, 0.0], [0.0, 12.614, 0.0], [0.0, 0.0, 12.614]], "sites_fractional": [["O", 0.6725, 0.8211, 0.3707], ["Sr", 0.4978, 0.6397, 0.683], ["O", 0.8719, 0.5318, 0.7969], ["O", 0.6843, 0.5805, 0.0531], ["Sr", 0.4873, 0.5497, 0.074], ["Sr", 0.2278, 0.481, 0.5714], ["O", 0.735, 0.3658, 0.1993], ["Sr", 0.8331, 0.1116, 0.6367], ["O", 0.5989, 0.4072, 0.4039], ["O", 0.8326, 0.2332, 0.9729], ["La", 0.4618, 0.3598, 0.5185], ["O", 0.0064, 0.1025, 0.5349], ["Sr", 0.4037, 0.1299, 0.0581], ["O", 0.5246, 0.1239, 0.2058], ["O", 0.8244, 0.9533, 0.4917], ["La", 0.0241, 0.5621, 0.4042], ["La", 0.3322, 0.8424, 0.1196], ["La", 0.9293, 0.0766, 0.3744], ["O", 0.3399, 0.454, 0.4217], ["La", 0.6616, 0.7824, 0.0975], ["O", 0.7508, 0.9484, 0.1144], ["O", 0.0299, 0.5075, 0.5909], ["Sr", 0.854, 0.611, 0.6047], ["La", 0.034, 0.2868, 0.5464], ["O", 0.4099, 0.2424, 0.3921], ["O", 0.6329, 0.9767, 0.705], ["Sr", 0.9745, 0.8889, 0.6101], ["O", 0.8158, 0.7851, 0.6717], ["O", 0.7635, 0.1283, 0.299], ["Sr", 0.264, 0.8639, 0.6738], ["Sr", 0.5371, 0.3115, 0.2412], ["O", 0.3811, 0.4951, 0.9172], ["La", 0.4837, 0.7972, 0.3604], ["O", 0.3665, 0.257, 0.9162], ["O", 0.1104, 0.7873, 0.7441], ["O", 0.6719, 0.5537, 0.639], ["Sr", 0.7456, 0.3898, 0.0043], ["O", 0.1425, 0.8444, 0.1203], ["O", 0.3174, 0.8782, 0.3114], ["Sr", 0.1369, 0.8195, 0.329], ["Sr", 0.3828, 0.0662, 0.3337], ["La", 0.0002, 0.6652, 0.8258], ["La", 0.8384, 0.1199, 0.1073], ["O", 0.3783, 0.9563, 0.9902], ["O", 0.6361, 0.7875, 0.9132], ["O", 0.2143, 0.0202, 0.7582], ["Sr", 0.9979, 0.3428, 0.2389], ["O", 0.4299, 0.236, 0.6748], ["La", 0.7374, 0.2874, 0.3931], ["Sr", 0.0397, 0.4133, 0.7795], ["O", 0.9795, 0.9224, 0.2853], ["O", 0.8189, 0.732, 0.1894], ["O", 0.927, 0.0053, 0.7655], ["Sr", 0.7065, 0.6099, 0.8556], ["O", 0.4033, 0.481, 0.6584], ["O", 0.52, 0.6343, 0.2727], ["O", 0.9817, 0.0346, 0.0135], ["Sr", 0.1182, 0.0475, 0.1474], ["La", 0.7778, 0.5515, 0.2222], ["O", 0.3262, 0.6622, 0.083], ["O", 0.9176, 0.2786, 0.703], ["O", 0.5286, 0.7404, 0.5328], ["La", 0.8529, 0.7964, 0.362], ["O", 0.8174, 0.603, 0.4057], ["O", 0.2692, 0.1533, 0.1983], ["Sr", 0.7481, 0.3812, 0.7026], ["O", 0.6879, 0.2361, 0.5691], ["La", 0.2471, 0.3831, 0.9999], ["Sr", 0.9402, 0.8571, 0.1001], ["O", 0.1626, 0.4141, 0.1564], ["Sr", 0.6266, 0.589, 0.4458], ["O", 0.1598, 0.6354, 0.3088], ["O", 0.1173, 0.3788, 0.399], ["Sr", 0.1067, 0.6012, 0.1239], ["Sr", 0.5469, 0.1106, 0.5936], ["O", 0.9091, 0.2871, 0.4094], ["La", 0.2598, 0.1941, 0.7653], ["O", 0.179, 0.3208, 0.6587], ["Sr", 0.0768, 0.9349, 0.8708], ["O", 0.9275, 0.787, 0.9229], ["O", 0.3866, 0.7701, 0.7736], ["O", 0.6335, 0.4198, 0.8551], ["O", 0.9846, 0.158, 0.2139], ["O", 0.5221, 0.866, 0.1851], ["Sr", 0.9709, 0.1709, 0.8664], ["La", 0.6375, 0.9999, 0.2736], ["Sr", 0.2868, 0.6545, 0.8927], ["La", 0.2641, 0.3216, 0.2953], ["O", 0.1347, 0.28, 0.889], ["La", 0.4641, 0.3759, 0.8065], ["Sr", 0.497, 0.9013, 0.8504], ["O", 0.003, 0.7459, 0.4648], ["O", 0.5325, 0.9866, 0.4401], ["O", 0.9542, 0.5279, 0.2236], ["Sr", 0.7869, 0.8933, 0.8319], ["La", 0.6718, 0.8652, 0.5635], ["O", 0.1204, 0.5564, 0.919], ["Sr", 0.3371, 0.5685, 0.2724], ["O", 0.3932, 0.4022, 0.1623]]}, "structure_after_r2scan": {"lattice_angstrom": [[12.76, -0.155, -0.009], [-0.155, 12.774, 0.012], [-0.009, 0.012, 12.388]], "sites_fractional": [["O", 0.6703, 0.8251, 0.3599], ["Sr", 0.5004, 0.6428, 0.6876], ["O", 0.8751, 0.5352, 0.7979], ["O", 0.6832, 0.5753, 0.0576], ["Sr", 0.4883, 0.5528, 0.0797], ["Sr", 0.2282, 0.484, 0.5672], ["O", 0.7286, 0.3655, 0.2031], ["Sr", 0.8347, 0.1136, 0.6366], ["O", 0.5989, 0.4027, 0.4074], ["O", 0.8385, 0.2315, 0.9765], ["La", 0.4575, 0.3588, 0.5197], ["O", 0.0085, 0.1079, 0.5352], ["Sr", 0.4008, 0.1283, 0.0534], ["O", 0.5225, 0.1264, 0.2037], ["O", 0.8253, 0.9565, 0.4897], ["La", 0.019, 0.5654, 0.4076], ["La", 0.3292, 0.8416, 0.1191], ["La", 0.9291, 0.0778, 0.3744], ["O", 0.3388, 0.4484, 0.4184], ["La", 0.6637, 0.7786, 0.1019], ["O", 0.752, 0.9439, 0.1076], ["O", 0.0302, 0.5113, 0.5934], ["Sr", 0.8488, 0.6162, 0.6077], ["La", 0.0321, 0.2907, 0.5464], ["O", 0.4057, 0.2397, 0.3931], ["O", 0.6298, 0.975, 0.7094], ["Sr", 0.9726, 0.8922, 0.6088], ["O", 0.8101, 0.7897, 0.6648], ["O", 0.7662, 0.1241, 0.2925], ["Sr", 0.2665, 0.8702, 0.6773], ["Sr", 0.5309, 0.3135, 0.2416], ["O", 0.3881, 0.4977, 0.9177], ["La", 0.4837, 0.7953, 0.3581], ["O", 0.3671, 0.2609, 0.9163], ["O", 0.108, 0.795, 0.7355], ["O", 0.6708, 0.5528, 0.6462], ["Sr", 0.7471, 0.3816, 0.0083], ["O", 0.1409, 0.8417, 0.122], ["O", 0.3166, 0.8779, 0.3152], ["Sr", 0.1349, 0.8183, 0.3275], ["Sr", 0.3846, 0.0659, 0.3328], ["La", 0.0069, 0.6662, 0.8222], ["La", 0.8464, 0.1116, 0.1057], ["O", 0.3748, 0.955, 0.9874], ["O", 0.6366, 0.7766, 0.914], ["O", 0.2139, 0.0261, 0.7566], ["Sr", 0.9985, 0.3437, 0.24], ["O", 0.4297, 0.2385, 0.6765], ["La", 0.7331, 0.2814, 0.3897], ["Sr", 0.0413, 0.4162, 0.7818], ["O", 0.9802, 0.9251, 0.2848], ["O", 0.8228, 0.7303, 0.1883], ["O", 0.9248, 0.0061, 0.7655], ["Sr", 0.7097, 0.6028, 0.8593], ["O", 0.404, 0.4842, 0.6573], ["O", 0.5123, 0.633, 0.2758], ["O", 0.9858, 0.0317, 0.0134], ["Sr", 0.1188, 0.045, 0.1517], ["La", 0.7795, 0.5491, 0.2229], ["O", 0.3251, 0.6621, 0.085], ["O", 0.9183, 0.2805, 0.706], ["O", 0.5327, 0.7389, 0.5316], ["La", 0.8505, 0.7981, 0.362], ["O", 0.8122, 0.6055, 0.4073], ["O", 0.2708, 0.1524, 0.1962], ["Sr", 0.7508, 0.3796, 0.7005], ["O", 0.6898, 0.2312, 0.573], ["La", 0.2524, 0.3835, 0.0015], ["Sr", 0.9426, 0.8539, 0.0973], ["O", 0.1649, 0.4183, 0.1578], ["Sr", 0.6223, 0.5846, 0.4473], ["O", 0.1579, 0.6357, 0.3135], ["O", 0.1165, 0.3809, 0.3996], ["Sr", 0.1063, 0.5982, 0.1233], ["Sr", 0.5461, 0.1112, 0.6002], ["O", 0.9032, 0.2905, 0.411], ["La", 0.2577, 0.1997, 0.7636], ["O", 0.1791, 0.3271, 0.6575], ["Sr", 0.0754, 0.9368, 0.8673], ["O", 0.9327, 0.788, 0.9158], ["O", 0.387, 0.7707, 0.7732], ["O", 0.6388, 0.4105, 0.8565], ["O", 0.9921, 0.1596, 0.2147], ["O", 0.52, 0.864, 0.179], ["Sr", 0.9744, 0.172, 0.8662], ["La", 0.6341, 0.001, 0.2671], ["Sr", 0.2922, 0.6506, 0.8929], ["La", 0.2616, 0.319, 0.296], ["O", 0.1365, 0.2815, 0.8899], ["La", 0.468, 0.3784, 0.807], ["Sr", 0.5024, 0.8958, 0.8561], ["O", 0.9988, 0.7461, 0.4638], ["O", 0.535, 0.9889, 0.4407], ["O", 0.9531, 0.5247, 0.2212], ["Sr", 0.7876, 0.8889, 0.8323], ["La", 0.6692, 0.8716, 0.5601], ["O", 0.1239, 0.5591, 0.9162], ["Sr", 0.329, 0.5662, 0.2709], ["O", 0.3898, 0.4035, 0.1619]]}, "run_times": ["r²SCAN and HSE06 on the channel's crystal in our DFT code (8 atoms): 279 s on 16 vCPUs (AMD EPYC).", "melt, quench and vibrations of the glass with PET-MAD, 6 runs (99 atoms): 1,492 to 2,119 s each on 4 vCPUs (AMD EPYC).", "r²SCAN relaxation of the glass in our DFT code, 6 runs (99 atoms): 334 to 785 s each on 16 vCPUs (AMD EPYC, Intel Xeon).", "levels of the glass in our DFT code, once with HSE06 and twice with dielectric-dependent PBE0, 6 runs (99 atoms): 349 to 978 s each on 16 vCPUs (AMD EPYC, Intel Xeon).", "melt and quench of the insulator on the channel with PET-MAD, 10 runs (232 atoms): 476 to 1,099 s each on 16 vCPUs (AMD EPYC, Intel Xeon).", "r²SCAN relaxation of the stack in our DFT code, 10 runs (232 atoms): 401 to 931 s each on 16 vCPUs (AMD EPYC, Intel Xeon)."]}